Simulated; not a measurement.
{"material": "amorphous Si₇₉B₁₁Li₁₀ oxide", "nominal_atomic_percent": {"B": 3.94, "Li": 3.58, "O": 64.22, "Si": 28.26}, "how_its_cells_were_made": "The learned potential PET-MAD-S 1.6 cooled 6 melts of about 100 atoms (starting temperature 4400 to 4500 K) at 120 K/ps, with its pressure corrected to DFT's, to 45% of their starting temperature, and then to 300 K in a few ps. VASP, in r²SCAN+rVV10 without spin, then relaxed each glass's atoms and volume at 0 K. Springs kept the hot anions from pairing. So fast a quench leaves more disorder than a real glass has, and the composition may really crystallise or unmix.", "caution": "Some of these results are doubtful; see the notes after them.", "cell": "Number 6 of 6. One cell's values scatter about the glass's.", "atoms_in_the_cell": {"B": 4, "Li": 4, "O": 64, "Si": 28}, "structure": {"method": "A learned potential's quench, last relaxed in r²SCAN+rVV10 by our DFT code.", "cubic_cell_side_angstrom": 11.049, "positions_angstrom": {"B": [[4.7, 4.13, 7.66], [8.58, 5.49, 4.73], [8.92, 10.6, 4.48], [6.75, 9.24, 9.78]], "Li": [[9.11, 10.19, 9.94], [10.57, 10.22, 1.8], [9.24, 9.19, 6.94], [2.01, 9.96, 3.32]], "O": [[1.61, 6.45, 1.96], [0.55, 1.03, 8.31], [4.41, 3.34, 10.41], [5.46, 6.59, 6.51], [10.89, 8.09, 3.14], [3.61, 5.88, 10.5], [7.44, 2.89, 9.3], [1.5, 8.82, 4.91], [6.58, 10.55, 1.62], [0.75, 0.1, 2.92], [4.68, 0.9, 0.4], [6.95, 7.99, 4.91], [3.06, 10.73, 4.92], [7.4, 2.06, 4.45], [0.83, 8.7, 0.88], [3.51, 2.26, 4.71], [8.73, 4.77, 10.82], [8.8, 10.28, 3.16], [9.59, 4.17, 8.42], [5.3, 1.41, 8.92], [0.67, 6.36, 4.91], [9.6, 4.57, 4.68], [7.23, 5.48, 8.86], [9.06, 7.14, 9.77], [8.52, 3.64, 2.59], [3.27, 4.96, 3.31], [1.11, 3.44, 8.95], [3.84, 8.74, 6.29], [5.43, 0.64, 5.5], [2.65, 2.17, 7.18], [10.26, 2.16, 3.56], [0.41, 4.29, 2.76], [1.27, 10.17, 9.84], [7.12, 10.38, 9.56], [1.68, 9.99, 7.24], [4.57, 0.55, 2.98], [4.11, 7.47, 8.5], [1.77, 4.08, 5.55], [6.57, 7.95, 9.9], [7.32, 1.43, 7.09], [0.57, 5.51, 7.42], [4.98, 4.84, 1.35], [9.91, 8.23, 5.6], [2.44, 4.11, 1.03], [10.13, 6.65, 1.12], [1.05, 1.56, 5.24], [7.63, 7.75, 7.54], [5.76, 3.45, 7.34], [2.8, 6.44, 6.31], [1.64, 7.53, 9.57], [3.68, 4.72, 7.97], [0.06, 5.49, 10.05], [5.94, 4.03, 3.61], [7.35, 8.22, 2.25], [7.82, 10.63, 5.31], [3.33, 8.58, 10.84], [10.16, 9.86, 8.37], [6.48, 2.1, 1.94], [10.09, 0.01, 4.98], [9.0, 9.75, 0.7], [8.18, 6.13, 3.58], [2.77, 1.48, 9.69], [5.51, 6.55, 3.26], [7.92, 5.72, 5.91]], "Si": [[4.29, 1.75, 10.15], [7.64, 7.04, 9.0], [6.47, 2.22, 8.19], [3.83, 4.53, 0.27], [4.17, 0.79, 4.52], [2.5, 9.57, 5.94], [1.77, 2.03, 8.54], [0.33, 7.42, 1.78], [7.12, 2.99, 3.14], [6.99, 7.24, 3.45], [0.09, 0.92, 4.1], [5.6, 0.76, 1.73], [10.0, 3.72, 3.35], [8.25, 4.27, 9.34], [3.25, 7.26, 9.83], [0.12, 7.89, 4.75], [1.71, 8.84, 10.57], [6.99, 7.02, 6.2], [2.22, 2.55, 5.67], [4.04, 7.25, 6.9], [1.89, 4.9, 2.36], [9.77, 6.03, 10.75], [4.88, 5.09, 2.94], [0.56, 10.45, 8.37], [1.46, 5.58, 6.07], [7.01, 0.95, 5.57], [0.09, 4.64, 8.67], [7.95, 9.7, 1.87]]}}, "density": {"method": "The volume that VASP's r²SCAN+rVV10 gave after the learned potential's quench.", "known_error": "It was 4% from the measured density (root mean square) in 45 oxide glasses and dense films.", "g_per_cm3": 2.32}, "thermal_conductivity": {"method": "Calculated by the harmonic theory of Allen and Feldman, in r²SCAN+rVV10 without spin, by our plane-wave PAW DFT code. That relaxed the cell's atoms again at its volume, to 0.003 eV/Å, and found its force constants by perturbation theory, at 500 eV and Γ. They were interpolated to 4×4×4 wavevectors, with the long-ranged forces of the Born charges. A mode's diffusivity sums its couplings to the others by the heat flux, and we gave that sum's delta function a Gaussian's standard deviation of 1.5 meV, which is four spacings of the lower half of the modes. The modes have Bose–Einstein statistics, and the structure is frozen at every temperature. Anharmonicity, the long free paths of sound waves, any electrons' heat and a film's interfaces are left out.", "known_error": "It usually reads low, and it failed its check on films. For about 55 bulk oxide glasses at room temperature, it gave a median 0.8 of the measured value, and 0.65 to 1.1 for eight in ten. About a quarter of those were measured as diffusivities, which we multiplied by our own heat capacities. For 19 oxide and nitride films the median was 0.8 too, but that range was 0.5 to 1.6, and it predicted the changes between one laboratory's films no better than assuming none. In–Zn and In–Ga–Zn oxides read 0.45 to 0.75, and no oxide of Hf or Zr could be checked. Other temperatures are nearly unchecked, and the cold values can be much lower still, as Si₃N₄'s was at 100 K.", "at_300_k_w_per_m_k": 0.898, "along_x_y_and_z_at_300_k_w_per_m_k": [0.969, 0.797, 0.927], "by_temperature_w_per_m_k": {"100 K": 0.445, "150 K": 0.62, "200 K": 0.743, "250 K": 0.831, "300 K": 0.898, "400 K": 0.988, "500 K": 1.04, "600 K": 1.08}}, "dielectric_response": {"method": "Perturbation theory in r²SCAN+rVV10 by our DFT code, on a shifted 2×2×2 mesh, with the ions' part from the harmonic modes at Γ. One soft mode can dominate that part in a cell.", "known_error": "These weren't themselves checked against measurements. In 356 oxide cells both constants were a median 2% above those of a method in VASP, whose static constant erred by about 25% against measured oxides. That one was 1.6 to 1.8 times too high for five of nine films with much La or Zr, and only 0.4 to 0.6 of the four highest measured constants, those of Nb₂O₅, SrTa₂O₆, LaLuO₃ and a bismuth borate.", "electronic_dielectric_constant": 2.26, "static_dielectric_constant": 4.43, "mean_born_charges_e": {"B": 1.87, "Li": 1.05, "O": -1.59, "Si": 3.21}}, "notes_on_the_results": {"caution": ["In this cell, as last relaxed in r²SCAN+rVV10 by our DFT code, boron has only two neighbours within 2 Å at 2 of 4 sites. The learned potential's fast quench often leaves such atoms, which a real glass needn't have. In r²SCAN+rVV10, cells with them typically have a harmonic mode at 1,800 to 2,100 cm⁻¹, which cells without them lack."]}, "run_times": ["r²SCAN+rVV10 relaxation, perturbation theory with a field and Allen–Feldman sums in our DFT code (100 atoms): 400 s on 16 vCPUs (AMD EPYC)."]}